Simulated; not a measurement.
{"series": "the step the O vacancy + H₂ → 2 H on its cations, at the O vacancy of amorphous InGaZn₄O₇ in a stack of amorphous HfO₂ on amorphous InGaZn₄O₇, by its depth at interface 2, amorphous InGaZn₄O₇ over amorphous HfO₂", "what_changes": "its depth, and with it the local bonds and strain, which differ from site to site", "about": "These values are gathered from the members' own records, and the series may have further members that aren't given here. A pair of members is compared in the methods that have both. The methods disagree on it if two put it in opposite orders, each by more than any stated margin, and it's otherwise too close to tell if one is within that margin. Signs are counted likewise. A percentage is null where the mean size is within the margin. Agreement between methods doesn't show that they're right.", "quantities": [{"quantity": "the barrier from the start, in eV", "methods_and_checks": ["Plane-wave PAW DFT, with waves that fade out about a cutoff of 510 eV and end at 561, the one k-point (¼, ¼, ¼) and 0.01 eV of Gaussian smearing. A learned potential proposed each route, and r²SCAN and HSE06 each relaxed its ends and its elastic band, unless a member's note says otherwise. The other hybrids are single points on HSE06's path, and the other functionals on r²SCAN's. Each member has its own lowest route, so the partner atoms can differ, as well as what the series changes. A route has a start and an end. Each is this route's own local minimum, with the reactants or the products side by side, and their lowest form can lie well under it. A site alone was relaxed once from the clean stack's structure, with no search for lower forms. Against 10 measured activation energies of H₂'s reaction with dangling bonds and of the H's loss, with zero-point terms, HSE06 was 0.35 eV off on average (16% of their size). That missed our marks, but beat predicting no change between like cases. The others' mean misses were: HISS 0.36 eV (17%), r²SCAN 0.39 eV (18%). At the Si and Ge of a channel, its barriers counted from H₂ in the gas were on average 0.33 eV too low (21%), and its energies to free an H atom 0.48 eV too high (18%). Some of the measured barriers count from H₂ dissolved in the oxide, which could move that first error by 0.1 eV (6%) either way. Those are all in Si, SiGe, SiC or SiO₂, and no other material's, passivant's or step's energy was checked."], "members": [{"member": "at a depth of 0.9 Å (O257, which was bonded to two Zn, one Hf and one In)", "note": "In HSE06 the program warned that an end may lie above its minimum, which would make the barrier from it too low. In HSE06 the path passes a well of at least 0.23 eV, so it is more than one step, and only one of its tops was climbed. In r²SCAN the path passes a well of at least 0.25 eV, so it is more than one step, and only one of its tops was climbed.", "HSE06": 0.43, "HISS": 0.51, "r²SCAN": 0.37, "r²SCAN+rVV10": 0.39, "RPBE": 0.35}, {"member": "at a depth of 2.0 Å (O249, which was bonded to two Zn, one Ga and one In)", "HSE06": 0.73, "HISS": 0.8, "r²SCAN": 0.65, "r²SCAN+rVV10": 0.67, "RPBE": 0.69}, {"member": "at a depth of 2.9 Å (O193, which was bonded to three Zn and one Ga)", "note": "In r²SCAN another route's start, with the reactants placed otherwise, lies 0.64 eV under this one's, so the barrier from there is that much higher. The two paths differ in whether Zn42–O188, O94–Hf178 and Hf180–O214 change, so some of the functionals' spread may come from that.", "HSE06": 0.5, "HISS": 0.56, "r²SCAN": 0.43, "r²SCAN+rVV10": 0.42, "RPBE": 0.4}, {"member": "at a depth of 6.6 Å (O102, which was bonded to two Zn, one Ga and one In)", "HSE06": 0.85, "HISS": 0.88, "r²SCAN": 0.8, "r²SCAN+rVV10": 0.81, "RPBE": 0.88}], "agreement": {"margin": 0.05, "all methods": {"on_each_member's_sign": {"agree": 4, "disagree": 0}, "on_each_pair's_order": {"agree": 5, "disagree": 0, "too_close_to_tell": 1}}, "HISS against HSE06": {"on_each_member's_sign": {"agree": 4, "disagree": 0}, "on_each_pair's_order": {"agree": 5, "disagree": 0, "too_close_to_tell": 1}, "mean_difference": 0.06, "mean_absolute_difference_as_percent_of_the_mean_size": 9.6, "mean_absolute_difference_in_changes_between_members_as_percent_of_their_mean_size": 10.7}, "r²SCAN against HSE06": {"on_each_member's_sign": {"agree": 4, "disagree": 0}, "on_each_pair's_order": {"agree": 6, "disagree": 0}, "mean_difference": -0.065, "mean_absolute_difference_as_percent_of_the_mean_size": 10.4, "mean_absolute_difference_in_changes_between_members_as_percent_of_their_mean_size": 6.7}, "r²SCAN+rVV10 against HSE06": {"on_each_member's_sign": {"agree": 4, "disagree": 0}, "on_each_pair's_order": {"agree": 5, "disagree": 0, "too_close_to_tell": 1}, "mean_difference": -0.055, "mean_absolute_difference_as_percent_of_the_mean_size": 8.8, "mean_absolute_difference_in_changes_between_members_as_percent_of_their_mean_size": 9.4}, "RPBE against HSE06": {"on_each_member's_sign": {"agree": 4, "disagree": 0}, "on_each_pair's_order": {"agree": 5, "disagree": 0, "too_close_to_tell": 1}, "mean_difference": -0.0475, "mean_absolute_difference_as_percent_of_the_mean_size": 10.0, "mean_absolute_difference_in_changes_between_members_as_percent_of_their_mean_size": 28.9}}}, {"quantity": "the reverse barrier, in eV", "methods_and_checks": ["Plane-wave PAW DFT, with waves that fade out about a cutoff of 510 eV and end at 561, the one k-point (¼, ¼, ¼) and 0.01 eV of Gaussian smearing. A learned potential proposed each route, and r²SCAN and HSE06 each relaxed its ends and its elastic band, unless a member's note says otherwise. The other hybrids are single points on HSE06's path, and the other functionals on r²SCAN's. Each member has its own lowest route, so the partner atoms can differ, as well as what the series changes. A route has a start and an end. Each is this route's own local minimum, with the reactants or the products side by side, and their lowest form can lie well under it. A site alone was relaxed once from the clean stack's structure, with no search for lower forms. Against 10 measured activation energies of H₂'s reaction with dangling bonds and of the H's loss, with zero-point terms, HSE06 was 0.35 eV off on average (16% of their size). That missed our marks, but beat predicting no change between like cases. The others' mean misses were: HISS 0.36 eV (17%), r²SCAN 0.39 eV (18%). At the Si and Ge of a channel, its barriers counted from H₂ in the gas were on average 0.33 eV too low (21%), and its energies to free an H atom 0.48 eV too high (18%). Some of the measured barriers count from H₂ dissolved in the oxide, which could move that first error by 0.1 eV (6%) either way. Those are all in Si, SiGe, SiC or SiO₂, and no other material's, passivant's or step's energy was checked."], "members": [{"member": "at a depth of 0.9 Å (O257, which was bonded to two Zn, one Hf and one In)", "note": "In HSE06 the program warned that an end may lie above its minimum, which would make the barrier from it too low. In HSE06 the path passes a well of at least 0.23 eV, so it is more than one step, and only one of its tops was climbed. In r²SCAN the path passes a well of at least 0.25 eV, so it is more than one step, and only one of its tops was climbed.", "HSE06": 0.84, "HISS": 1.05, "r²SCAN": 0.73, "r²SCAN+rVV10": 0.73, "RPBE": 0.52}, {"member": "at a depth of 2.0 Å (O249, which was bonded to two Zn, one Ga and one In)", "HSE06": 1.15, "HISS": 1.35, "r²SCAN": 1.09, "r²SCAN+rVV10": 1.08, "RPBE": 0.9}, {"member": "at a depth of 2.9 Å (O193, which was bonded to three Zn and one Ga)", "note": "In r²SCAN another route's start, with the reactants placed otherwise, lies 0.64 eV under this one's, so the barrier from there is that much higher. The two paths differ in whether Zn42–O188, O94–Hf178 and Hf180–O214 change, so some of the functionals' spread may come from that.", "HSE06": 1.53, "HISS": 1.75, "r²SCAN": 1.42, "r²SCAN+rVV10": 1.41, "RPBE": 1.18}, {"member": "at a depth of 6.6 Å (O102, which was bonded to two Zn, one Ga and one In)", "HSE06": 1.41, "HISS": 1.66, "r²SCAN": 1.29, "r²SCAN+rVV10": 1.27, "RPBE": 0.98}], "agreement": {"margin": 0.05, "all methods": {"on_each_member's_sign": {"agree": 4, "disagree": 0}, "on_each_pair's_order": {"agree": 6, "disagree": 0}}, "HISS against HSE06": {"on_each_member's_sign": {"agree": 4, "disagree": 0}, "on_each_pair's_order": {"agree": 6, "disagree": 0}, "mean_difference": 0.22, "mean_absolute_difference_as_percent_of_the_mean_size": 17.8, "mean_absolute_difference_in_changes_between_members_as_percent_of_their_mean_size": 6.9}, "r²SCAN against HSE06": {"on_each_member's_sign": {"agree": 4, "disagree": 0}, "on_each_pair's_order": {"agree": 6, "disagree": 0}, "mean_difference": -0.1, "mean_absolute_difference_as_percent_of_the_mean_size": 8.1, "mean_absolute_difference_in_changes_between_members_as_percent_of_their_mean_size": 7.7}, "r²SCAN+rVV10 against HSE06": {"on_each_member's_sign": {"agree": 4, "disagree": 0}, "on_each_pair's_order": {"agree": 6, "disagree": 0}, "mean_difference": -0.11, "mean_absolute_difference_as_percent_of_the_mean_size": 8.9, "mean_absolute_difference_in_changes_between_members_as_percent_of_their_mean_size": 9.4}, "RPBE against HSE06": {"on_each_member's_sign": {"agree": 4, "disagree": 0}, "on_each_pair's_order": {"agree": 6, "disagree": 0}, "mean_difference": -0.337, "mean_absolute_difference_as_percent_of_the_mean_size": 27.4, "mean_absolute_difference_in_changes_between_members_as_percent_of_their_mean_size": 24.5}}}, {"quantity": "the reaction energy, in eV", "methods_and_checks": ["Plane-wave PAW DFT, with waves that fade out about a cutoff of 510 eV and end at 561, the one k-point (¼, ¼, ¼) and 0.01 eV of Gaussian smearing. A learned potential proposed each route, and r²SCAN and HSE06 each relaxed its ends and its elastic band, unless a member's note says otherwise. The other hybrids are single points on HSE06's path, and the other functionals on r²SCAN's. Each member has its own lowest route, so the partner atoms can differ, as well as what the series changes. A route has a start and an end. Each is this route's own local minimum, with the reactants or the products side by side, and their lowest form can lie well under it. A site alone was relaxed once from the clean stack's structure, with no search for lower forms. Against 10 measured activation energies of H₂'s reaction with dangling bonds and of the H's loss, with zero-point terms, HSE06 was 0.35 eV off on average (16% of their size). That missed our marks, but beat predicting no change between like cases. The others' mean misses were: HISS 0.36 eV (17%), r²SCAN 0.39 eV (18%). At the Si and Ge of a channel, its barriers counted from H₂ in the gas were on average 0.33 eV too low (21%), and its energies to free an H atom 0.48 eV too high (18%). Some of the measured barriers count from H₂ dissolved in the oxide, which could move that first error by 0.1 eV (6%) either way. Those are all in Si, SiGe, SiC or SiO₂, and no other material's, passivant's or step's energy was checked."], "members": [{"member": "at a depth of 0.9 Å (O257, which was bonded to two Zn, one Hf and one In)", "note": "In HSE06 the program warned that an end may lie above its minimum, which would make the barrier from it too low. In HSE06 the path passes a well of at least 0.23 eV, so it is more than one step, and only one of its tops was climbed. In r²SCAN the path passes a well of at least 0.25 eV, so it is more than one step, and only one of its tops was climbed.", "HSE06": -0.41, "HISS": -0.55, "r²SCAN": -0.37, "r²SCAN+rVV10": -0.34, "RPBE": -0.17}, {"member": "at a depth of 2.0 Å (O249, which was bonded to two Zn, one Ga and one In)", "HSE06": -0.42, "HISS": -0.55, "r²SCAN": -0.44, "r²SCAN+rVV10": -0.41, "RPBE": -0.21}, {"member": "at a depth of 2.9 Å (O193, which was bonded to three Zn and one Ga)", "note": "In r²SCAN another route's start, with the reactants placed otherwise, lies 0.64 eV under this one's, so the barrier from there is that much higher. The two paths differ in whether Zn42–O188, O94–Hf178 and Hf180–O214 change, so some of the functionals' spread may come from that.", "HSE06": -1.04, "HISS": -1.19, "r²SCAN": -1.0, "r²SCAN+rVV10": -0.98, "RPBE": -0.77}, {"member": "at a depth of 6.6 Å (O102, which was bonded to two Zn, one Ga and one In)", "HSE06": -0.56, "HISS": -0.78, "r²SCAN": -0.5, "r²SCAN+rVV10": -0.46, "RPBE": -0.1}], "agreement": {"margin": 0.05, "all methods": {"on_each_member's_sign": {"agree": 4, "disagree": 0}, "on_each_pair's_order": {"agree": 3, "disagree": 2, "too_close_to_tell": 1}}, "HISS against HSE06": {"on_each_member's_sign": {"agree": 4, "disagree": 0}, "on_each_pair's_order": {"agree": 5, "disagree": 0, "too_close_to_tell": 1}, "mean_difference": -0.16, "mean_absolute_difference_as_percent_of_the_mean_size": 26.3, "mean_absolute_difference_in_changes_between_members_as_percent_of_their_mean_size": 13.8}, "r²SCAN against HSE06": {"on_each_member's_sign": {"agree": 4, "disagree": 0}, "on_each_pair's_order": {"agree": 5, "disagree": 0, "too_close_to_tell": 1}, "mean_difference": 0.03, "mean_absolute_difference_as_percent_of_the_mean_size": 6.6, "mean_absolute_difference_in_changes_between_members_as_percent_of_their_mean_size": 11.8}, "r²SCAN+rVV10 against HSE06": {"on_each_member's_sign": {"agree": 4, "disagree": 0}, "on_each_pair's_order": {"agree": 4, "disagree": 0, "too_close_to_tell": 2}, "mean_difference": 0.06, "mean_absolute_difference_as_percent_of_the_mean_size": 9.9, "mean_absolute_difference_in_changes_between_members_as_percent_of_their_mean_size": 13.8}, "RPBE against HSE06": {"on_each_member's_sign": {"agree": 4, "disagree": 0}, "on_each_pair's_order": {"agree": 3, "disagree": 2, "too_close_to_tell": 1}, "mean_difference": 0.295, "mean_absolute_difference_as_percent_of_the_mean_size": 48.6, "mean_absolute_difference_in_changes_between_members_as_percent_of_their_mean_size": 38.4}}}, {"quantity": "the top's height over the separated reactants, with the site neutral, any molecule in the gas and any carrier at the band edge of amorphous InGaZn₄O₇, in eV", "methods_and_checks": ["Plane-wave PAW DFT, with waves that fade out about a cutoff of 510 eV and end at 561, the one k-point (¼, ¼, ¼) and 0.01 eV of Gaussian smearing. A learned potential proposed each route, and r²SCAN and HSE06 each relaxed its ends and its elastic band, unless a member's note says otherwise. The other hybrids are single points on HSE06's path, and the other functionals on r²SCAN's. Each member has its own lowest route, so the partner atoms can differ, as well as what the series changes. A route has a start and an end. Each is this route's own local minimum, with the reactants or the products side by side, and their lowest form can lie well under it. A site alone was relaxed once from the clean stack's structure, with no search for lower forms. Against 10 measured activation energies of H₂'s reaction with dangling bonds and of the H's loss, with zero-point terms, HSE06 was 0.35 eV off on average (16% of their size). That missed our marks, but beat predicting no change between like cases. The others' mean misses were: HISS 0.36 eV (17%), r²SCAN 0.39 eV (18%). At the Si and Ge of a channel, its barriers counted from H₂ in the gas were on average 0.33 eV too low (21%), and its energies to free an H atom 0.48 eV too high (18%). Some of the measured barriers count from H₂ dissolved in the oxide, which could move that first error by 0.1 eV (6%) either way. Those are all in Si, SiGe, SiC or SiO₂, and no other material's, passivant's or step's energy was checked."], "members": [{"member": "at a depth of 0.9 Å (O257, which was bonded to two Zn, one Hf and one In)", "note": "In HSE06 the program warned that an end may lie above its minimum, which would make the barrier from it too low. In HSE06 the path passes a well of at least 0.23 eV, so it is more than one step, and only one of its tops was climbed. In r²SCAN the path passes a well of at least 0.25 eV, so it is more than one step, and only one of its tops was climbed.", "HSE06": 1.2, "HISS": 1.19, "r²SCAN": 1.03, "r²SCAN+rVV10": 0.91, "RPBE": 1.6}, {"member": "at a depth of 2.9 Å (O193, which was bonded to three Zn and one Ga)", "note": "In r²SCAN another route's start, with the reactants placed otherwise, lies 0.64 eV under this one's, so the barrier from there is that much higher. The two paths differ in whether Zn42–O188, O94–Hf178 and Hf180–O214 change, so some of the functionals' spread may come from that.", "HSE06": 1.18, "HISS": 1.15, "r²SCAN": 1.04, "r²SCAN+rVV10": 0.9, "RPBE": 1.62}, {"member": "at a depth of 6.6 Å (O102, which was bonded to two Zn, one Ga and one In)", "HSE06": 1.81, "HISS": 1.81, "r²SCAN": 1.64, "r²SCAN+rVV10": 1.52, "RPBE": 2.17}], "agreement": {"margin": 0.05, "all methods": {"on_each_member's_sign": {"agree": 3, "disagree": 0}, "on_each_pair's_order": {"agree": 2, "disagree": 0, "too_close_to_tell": 1}}, "HISS against HSE06": {"on_each_member's_sign": {"agree": 3, "disagree": 0}, "on_each_pair's_order": {"agree": 2, "disagree": 0, "too_close_to_tell": 1}, "mean_difference": -0.0133, "mean_absolute_difference_as_percent_of_the_mean_size": 1.0, "mean_absolute_difference_in_changes_between_members_as_percent_of_their_mean_size": 4.8}, "r²SCAN against HSE06": {"on_each_member's_sign": {"agree": 3, "disagree": 0}, "on_each_pair's_order": {"agree": 2, "disagree": 0, "too_close_to_tell": 1}, "mean_difference": -0.16, "mean_absolute_difference_as_percent_of_the_mean_size": 11.5, "mean_absolute_difference_in_changes_between_members_as_percent_of_their_mean_size": 4.8}, "r²SCAN+rVV10 against HSE06": {"on_each_member's_sign": {"agree": 3, "disagree": 0}, "on_each_pair's_order": {"agree": 2, "disagree": 0, "too_close_to_tell": 1}, "mean_difference": -0.287, "mean_absolute_difference_as_percent_of_the_mean_size": 20.5, "mean_absolute_difference_in_changes_between_members_as_percent_of_their_mean_size": 1.6}, "RPBE against HSE06": {"on_each_member's_sign": {"agree": 3, "disagree": 0}, "on_each_pair's_order": {"agree": 2, "disagree": 0, "too_close_to_tell": 1}, "mean_difference": 0.4, "mean_absolute_difference_as_percent_of_the_mean_size": 28.6, "mean_absolute_difference_in_changes_between_members_as_percent_of_their_mean_size": 12.7}}}]}